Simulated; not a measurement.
{"formula": "FrMnF4", "space_group": "P4/n", "property": "electric field gradients and quadrupole couplings", "method": {"name": "r²SCAN+U (U = 1.7 eV on Mn)", "program": "dft", "known_error": "In our tests on 74 crystals, none a known magnet or with a U, 83 quadrupole couplings lay typically 10% from the measured ones, but small ones can be far off, and in four salts with nearly degenerate d orbitals Fe's Mössbauer splittings were mostly 1.6 to 3 times too large."}, "notes": ["The gradients are for atoms at rest. Vzz is the tensor's principal value of largest size. A coupling is the size of eQVzz/h, for the isotope's tabulated quadrupole moment Q (Stone, IAEA, INDC(NDS)-0833, 2021). A site's number counts its element's sites in the structure's order.", "We haven't compared a gradient at Fr1 and Fr2 with measurement, so the known error doesn't cover it.", "The gradients are those of the magnetic state, whose order, uneven filling of the orbitals or slight distortion can give a site a gradient or an asymmetry that the structure's symmetry forbids. Where it makes a site's atoms differ, the largest is given. An NQR line leaves out the hyperfine field of that order, which would split it.", "The values leave out spin–orbit coupling.", "The remaining notes are on the crystal's structure and ground state.", "Nearly all the compounds of Fr from which the hull is built are copies of like elements' compounds, so a missing competing phase is likelier than usual.", "In our tests on five chlorides and bromides, the gap in r²SCAN with a U was up to 1.5 eV too narrow. We have tested no fluoride, whose gap may be several eV too narrow.", "r²SCAN+U can choose the wrong magnetic order, or give one to a crystal that really has none."], "caution": "The crystal's structure or ground state is in some doubt; see the notes after the results.", "values": {"sites": {"Fr1": {"Vzz_1e21_V_per_m2": 1.54, "asymmetry": 0.02}, "Fr2": {"Vzz_1e21_V_per_m2": -7.81, "asymmetry": 0.0}, "Mn": {"Vzz_1e21_V_per_m2": 1.74, "asymmetry": 0.78, "Vzz_axis": "at right angles to c (towards a neighbouring F)", "isotope": "55Mn", "quadrupole_coupling_size_MHz": 13.9, "highest_NQR_line_MHz": 3.8}, "F1": {"Vzz_1e21_V_per_m2": 12.5, "asymmetry": 0.06}, "F2": {"Vzz_1e21_V_per_m2": 10.0, "asymmetry": 0.13}}}, "structure": {"origin_choice": 2, "cell": {"a": 8.054, "c": 6.432}, "sites": [["Fr", "2a", 0.25, 0.75, 0], ["Fr", "2c", 0.25, 0.25, 0.0542], ["Mn", "4e", 0, 0, 0.5], ["F", "8g", 0.002, 0.7315, 0.5396], ["F", "8g", 0.0199, 0.4732, 0.7816]], "relaxed_in": "r²SCAN+U (U = 1.7 eV on Mn)", "starting_structure": "a guess, made by putting other elements into another crystal's structure, with its cell estimated from like compounds, by learned potentials and a fit to DFT's volumes"}, "ground_state": {"method": "r²SCAN+U", "program": "dft", "energy_above_hull_meV_per_atom": 0, "magnetic_order": "ferromagnetic", "kind_of_order_is_decided_in_this_method": false}, "notes_on_the_results": {"notes": ["By Löwdin's projections, Mn's d orbitals hold 4.87 electrons, and dxy + dx²−y² − (dxz + dyz)/2 − dz² is +0.18, with z along the axis of Vzz. These counts move charge from anions to cations, so they compare only between sites with like neighbours, and to about 0.03 electron. A positive imbalance makes Vzz more positive, but uneven p orbitals, which aren't counted, often outweigh it.", "The remaining notes are on the crystal's structure and ground state.", "The crystal's relaxation began in space group P2/c with 24 atoms in the primitive cell, and ended within 0.03 Å of the higher symmetry of space group P4/n.", "The magnetic order is undecided, since the lowest states are too close to rank with confidence.", "The gap depends on the order: in r²SCAN+U and on the same k-points, another state, with opposed spins and no net moment, has a gap that is 0.11 eV wider.", "The electrons with a U may settle in several states, and this is the lowest that a search found in this cell."]}, "run_times": {"this_property": ["r²SCAN+U single point with electric field gradients (24 atoms, 120 k-points, spin-polarised): 1.7 min on 16 vCPUs (Intel Xeon).", "r²SCAN+U single point (24 atoms, 120 k-points, spin-polarised): 1.7 min on 16 vCPUs (Intel Xeon).", "Together these used 55 vCPU-minutes."]}}